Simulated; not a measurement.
{"formula": "Ca5AuSi2", "space_group": "I4/mcm", "property": "relaxed structure and formation energy", "method": {"name": "r²SCAN", "program": "dft", "known_error": "On alloys and other crystals with few anions or none in our tests, it missed measured formation enthalpies by 0.05 eV per atom and volumes by 1.5% on average. Its competing phases and elements may have used any of our builds. Put on one zero, their energies agreed within 0.13 meV per atom in nine of ten, but about one magnetic run in fifty ended in another state."}, "notes": ["A learned potential took the relaxation's first steps, and DFT finished it. No distortion of lower symmetry was looked for, except any that an order of spins or orbitals brings, so the crystal may be unstable against one.", "The values with spin–orbit coupling rest on a further run, with no atom moved. All the others leave it out.", "The hull is built from a list of measured and predicted phases of these elements, in the same method. Most of those were relaxed by a learned potential and then loosely by DFT, which in a few left the potential's cell as it was.", "In our tests the cohesive energies of 22 transition metals missed by 0.4 eV per atom on average, and a compound carries its elements' errors in proportion.", "The states at the Fermi level are averaged over about 0.1 eV.", "A label such as Ca1 counts that element's sites, in the structure's order.", "The formation energy is relative to fcc Ca, fcc Au and diamond Si.", "Our list of phases has no other structure of this formula, so none was compared."], "structure": {"cell": {"a": 7.614, "c": 15.046}, "sites": [["Ca", "4c", 0, 0, 0], ["Ca", "16l", 0.1765, 0.6765, 0.1412], ["Au", "4a", 0, 0, 0.25], ["Si", "8h", 0.388, 0.888, 0]], "relaxed_in": "r²SCAN", "before_relaxation": {"source": "a calculated one from the Alexandria database", "space_group": "I4/mcm", "cell": {"a": 7.631, "c": 15.059}, "sites": [["Ca", "4c", 0, 0, 0], ["Ca", "16l", 0.1759, 0.6759, 0.141], ["Au", "4a", 0, 0, 0.25], ["Si", "8h", 0.3873, 0.8873, 0]]}}, "values": {"formation_energy_eV_per_atom": -0.59, "energy_above_hull_meV_per_atom": 31, "cohesive_energy_eV_per_atom": 3.49, "band_gap_eV": 0.0, "states_at_fermi_level_per_eV_per_atom": 0.5, "unenhanced_sommerfeld_coefficient_mJ_per_K2_per_mol_of_atoms": 1.17, "density_g_per_cm3": 3.45, "volume_Å3_per_atom": 27.26, "magnetic_order": "none", "formation_energy_with_spin_orbit_eV_per_atom": -0.595, "band_gap_with_spin_orbit_eV": 0.0, "states_at_fermi_level_with_spin_orbit_per_eV_per_atom": 0.52, "dimensions_of_bonding": 3, "is_polar": false, "nearest_neighbours_Å": {"Si–Si": 2.41, "Ca–Si": 3.07, "Ca–Au": 3.25}, "neighbours": {"Ca1": "4 Si at 3.07 Å, 8 Ca at 3.52 Å and 2 Au at 3.76 Å", "Ca2": "3 Si (2 at 3.10 and 1 at 3.11 Å), 2 Au at 3.25 Å and 4 Ca (2 at 3.52, 1 at 3.64 and 1 at 3.80 Å)", "Au": "10 Ca (8 at 3.25 and 2 at 3.76 Å)", "Si": "1 Si at 2.41 Å and 8 Ca (2 at 3.07, 4 at 3.10 and 2 at 3.11 Å)"}, "lowest_mixture_of_other_formulas": [{"formula": "Ca2Si", "space_group": "Pnma", "share_of_atoms": 0.75, "formation_energy_eV_per_atom": -0.544, "structure_is_from": "the Materials Project"}, {"formula": "CaAu", "space_group": "P2_1/m", "share_of_atoms": 0.25, "formation_energy_eV_per_atom": -0.853, "structure_is_by_analogy": true}], "energy_above_that_mixture_meV_per_atom": 31}, "notes_on_the_results": {"notes": ["The relaxed crystal is itself among the listed phases, one from Alexandria.", "No moments survive from a start with parallel spins."]}, "run_times": {"relaxation_and_ground_state": ["The learned potential PET-MAD, first guess at the structure, which DFT may not use (16 atoms): 12 s on 4 vCPUs (Intel Xeon).", "r²SCAN single point, 4 runs (16 atoms): from 12 s (75 k-points, light settings) to 38 s (75 k-points, spin-polarised, light settings) on 4 vCPUs (AMD EPYC), summing to 1.7 min.", "r²SCAN relaxation (16 atoms, 5×5×5 k-mesh, 5 steps): 14 s on 16 vCPUs (AMD EPYC).", "r²SCAN single point with band energies (16 atoms, 5×5×5 k-mesh, bands at 61 k-points): 17 s on 16 vCPUs (AMD EPYC).", "r²SCAN single point with density of states (16 atoms, 75 k-points, 600-point k-mesh for the density of states): 14 s on 16 vCPUs (AMD EPYC).", "r²SCAN+SOC single point with density of states (16 atoms, 75 k-points, 600-point k-mesh for the density of states): 43 s on 16 vCPUs (AMD EPYC).", "Together these used 31 vCPU-minutes."]}}